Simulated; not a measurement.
{"formula": "AgZnAl", "space_group": "P3m1", "property": "electric field gradients and quadrupole couplings", "method": {"name": "r²SCAN", "program": "dft", "known_error": "In our tests on 74 crystals, 83 quadrupole couplings of various elements lay typically 10% from the measured ones, and within 25% four times in five, though small ones can be far off."}, "notes": ["The gradients are for atoms at rest. Vzz is the tensor's principal value of largest size. A coupling is the size of eQVzz/h, for the isotope's tabulated quadrupole moment Q (Stone, IAEA, INDC(NDS)-0833, 2021). A site's number counts its element's sites in the structure's order."], "caution": "Some of these results are doubtful; see the notes after them.", "values": {"sites": {"Ag1": {"Vzz_1e21_V_per_m2": 0.57, "asymmetry": 0.03}, "Ag2": {"Vzz_1e21_V_per_m2": 1.68, "asymmetry": 0.0}, "Zn1": {"Vzz_1e21_V_per_m2": -2.42, "asymmetry": 0.0, "isotope": "67Zn", "quadrupole_coupling_size_MHz": 7.13, "highest_NQR_line_MHz": 2.14}, "Zn2": {"Vzz_1e21_V_per_m2": -2.61, "asymmetry": 0.0, "isotope": "67Zn", "quadrupole_coupling_size_MHz": 7.71, "highest_NQR_line_MHz": 2.31}, "Al1": {"Vzz_1e21_V_per_m2": -0.67, "asymmetry": 0.03, "Vzz_axis": "along c", "isotope": "27Al", "quadrupole_coupling_size_MHz": 2.36, "highest_NQR_line_MHz": 0.708}, "Al2": {"Vzz_1e21_V_per_m2": -1.02, "asymmetry": 0.02, "Vzz_axis": "along c", "isotope": "27Al", "quadrupole_coupling_size_MHz": 3.61, "highest_NQR_line_MHz": 1.08}}}, "structure": {"cell": {"a": 2.887, "c": 13.115}, "sites": [["Ag", "1a", 0, 0, 0], ["Ag", "1b", "1/3", "2/3", 0.4922], ["Zn", "1a", 0, 0, 0.3231], ["Zn", "1c", "2/3", "1/3", 0.1669], ["Al", "1b", "1/3", "2/3", 0.8314], ["Al", "1c", "2/3", "1/3", 0.6618]], "relaxed_in": "r²SCAN", "starting_structure": "a calculated one from the Alexandria database"}, "ground_state": {"method": "r²SCAN", "program": "dft", "energy_above_hull_meV_per_atom": 36, "magnetic_order": "none"}, "notes_on_the_results": {"notes": ["By Löwdin's projections, Al1's p orbital along the axis of Vzz holds 0.84 electrons, and the two across it 0.71 each on average; Al2's p orbital along the axis of Vzz holds 0.88 electrons, and the two across it 0.72 each on average. These counts move charge from anions to cations, so they compare only between sites with like neighbours, and to about 0.03 electron. In our tests an imbalance of under 0.2 electron followed the gradient poorly.", "At Ag1, Ag2, Zn1 and Zn2, a coarser mesh of k-points may change the gradient by up to a quarter, or by 0.04 × 10²¹ V/m² where it is small.", "The remaining notes are on the crystal's structure and ground state.", "The crystal's relaxation began in space group Cm with 6 atoms in the primitive cell, and ended within 0.03 Å of the higher symmetry of space group P3m1."]}, "run_times": {"this_property": ["r²SCAN single point with electric field gradients, 2 runs (6 atoms): 17 s (1,936 k-points) and 18 s (4,096 k-points) on 16 vCPUs (AMD EPYC).", "r²SCAN single point (6 atoms, 972 k-points): 28 s on 4 vCPUs (AMD EPYC).", "Together these used 11 vCPU-minutes."]}}